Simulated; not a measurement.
{"formula": "YNbO2(TeO3)2", "space_group": "Cmce", "property": "phonon spectrum", "method": {"name": "harmonic phonons by finite displacements in r²SCAN", "program": "Our DFT code for the forces and phonopy 4.13 for the dynamical matrices, with our own scripts for the force constants, their interpolation and the sums", "known_error": "In our tests of r²SCAN, 11 of 136 crystals with a measured structure had an imaginary mode, and in 7 crystals whose lowest mode was at 20i to 73i cm⁻¹, VASP's lay within 9 cm⁻¹ of it. Those tests had phonopy's usual interpolation, and not this one, which hasn't been tested against measurement. It's least sure for the softest sound waves, which it can make too stiff or too soft, above all in layers, chains or molecules."}, "notes": ["The force constants are from frozen waves at 6 distinct wavevectors, on a superlattice that is at least 11 Å across.", "The LO–TO splitting is from Born charges and ε∞ found by perturbation theory in our DFT code with r²SCAN.", "The zone's boundary is listed only where a wave doubles the cell.", "A negative frequency is an imaginary one.", "Wavevectors q are in the reciprocal axes of the conventional cell.", "The values leave out spin–orbit coupling.", "The remaining notes are on the crystal's structure and ground state.", "The gap in r²SCAN is typically 20 to 30% too narrow, by our tests."], "caution": "Some of these results are doubtful; see the notes after them.", "values": {"has_imaginary_modes": true, "most_imaginary_frequency_cm-1": -72, "most_imaginary_at": "Γ", "highest_frequency_cm-1": 942, "optical_frequencies_at_gamma_cm-1": [-72, -72, 27, 29, 39, 39, 39, 44, 47, 48, 56, 63, 63, 81, 84, 93, 95, 95, 99, 99, 99, 122, 123, 130, 132, 132, 138, 143, 145, 146, 147, 148, 152, 163, 165, 166, 168, 169, 169, 177, 180, 187, 188, 188, 191, 192, 195, 198, 207, 212, 214, 218, 219, 222, 228, 231, 232, 234, 236, 243, 246, 254, 255, 255, 259, 259, 270, 271, 273, 274, 278, 296, 299, 300, 301, 301, 312, 343, 350, 354, 363, 369, 373, 380, 380, 383, 385, 386, 395, 401, 406, 407, 410, 413, 416, 417, 424, 425, 435, 444, 444, 451, 457, 470, 470, 484, 489, 500, 501, 530, 534, 595, 595, 602, 602, 611, 612, 635, 636, 646, 674, 674, 676, 677, 701, 701, 714, 714, 719, 726, 737, 741, 770, 773, 775, 781, 788, 798, 798, 939, 939], "frequencies_at_zone_boundary_cm-1": {"q = (0, 0, 1/2)": [-72, -72, 21, 21, 21, 21, 30, 30, 30, 30, 48, 48, 57, 57, 60, 60, 83, 83, 94, 94, 98, 98, 99, 99, 126, 126, 132, 132, 140, 140, 147, 147, 147, 147, 150, 150, 163, 163, 168, 168, 169, 169, 178, 178, 187, 187, 191, 191, 192, 192, 206, 206, 210, 210, 220, 220, 225, 225, 233, 233, 235, 235, 244, 244, 255, 255, 259, 259, 270, 270, 273, 273, 279, 279, 300, 300, 301, 301, 314, 314, 351, 351, 358, 358, 375, 375, 381, 381, 386, 386, 394, 394, 407, 407, 412, 412, 417, 417, 425, 425, 435, 435, 444, 444, 454, 454, 470, 470, 495, 495, 500, 500, 532, 532, 595, 595, 602, 602, 612, 612, 636, 636, 674, 674, 676, 676, 701, 701, 714, 714, 714, 714, 732, 732, 768, 768, 779, 779, 788, 788, 798, 798, 939, 939], "q = (1, 0, 0)": [-59, -59, 54, 56, 57, 59, 66, 77, 77, 78, 82, 92, 92, 94, 101, 103, 106, 111, 114, 115, 117, 118, 120, 123, 124, 125, 126, 126, 139, 139, 140, 146, 151, 155, 156, 163, 164, 169, 173, 174, 174, 174, 174, 178, 206, 211, 214, 216, 217, 217, 219, 223, 225, 229, 230, 238, 238, 238, 241, 243, 257, 261, 266, 266, 267, 268, 271, 276, 285, 288, 288, 288, 291, 292, 296, 299, 316, 317, 330, 331, 333, 334, 346, 347, 358, 366, 368, 375, 379, 379, 380, 383, 386, 393, 399, 410, 412, 420, 420, 422, 424, 425, 433, 433, 442, 452, 460, 462, 468, 473, 474, 484, 497, 502, 602, 603, 611, 612, 631, 647, 659, 660, 660, 661, 667, 671, 671, 678, 683, 712, 738, 738, 739, 739, 749, 750, 762, 773, 792, 796, 852, 852, 932, 932], "q = (1, 0, 1/2)": [-59, -59, 56, 56, 57, 57, 71, 71, 77, 77, 90, 90, 92, 92, 101, 101, 109, 109, 115, 115, 118, 118, 121, 121, 124, 124, 126, 126, 139, 139, 143, 143, 156, 156, 157, 157, 166, 166, 174, 174, 174, 174, 177, 177, 211, 211, 211, 211, 217, 217, 222, 222, 225, 225, 235, 235, 238, 238, 241, 241, 257, 257, 266, 266, 268, 268, 278, 278, 282, 282, 288, 288, 292, 292, 298, 298, 316, 316, 330, 330, 333, 333, 347, 347, 361, 361, 373, 373, 379, 379, 385, 385, 385, 385, 410, 410, 410, 410, 420, 420, 429, 429, 432, 432, 447, 447, 460, 460, 472, 472, 478, 478, 500, 500, 602, 602, 612, 612, 638, 638, 659, 659, 660, 660, 669, 669, 671, 671, 701, 701, 738, 738, 739, 739, 750, 750, 768, 768, 794, 794, 852, 852, 932, 932], "q = (1/2, 1/2, 0)": [55, 55, 58, 58, 63, 63, 78, 78, 84, 84, 88, 88, 99, 99, 104, 104, 115, 115, 117, 117, 121, 121, 125, 125, 133, 133, 137, 137, 140, 140, 147, 147, 153, 153, 163, 163, 178, 178, 182, 182, 187, 187, 189, 189, 196, 196, 198, 198, 205, 205, 207, 207, 227, 227, 229, 229, 234, 234, 238, 238, 247, 247, 250, 250, 254, 254, 267, 267, 281, 281, 283, 283, 292, 292, 300, 300, 325, 325, 326, 326, 336, 336, 344, 344, 349, 349, 360, 360, 370, 370, 374, 374, 381, 381, 387, 387, 406, 406, 422, 422, 431, 431, 437, 437, 468, 468, 481, 481, 494, 494, 516, 516, 593, 593, 595, 595, 617, 617, 618, 618, 639, 639, 646, 646, 686, 686, 689, 689, 707, 707, 722, 722, 749, 749, 759, 759, 773, 773, 789, 789, 898, 898, 899, 899], "q = (1/2, 1/2, 1/2)": [56, 56, 56, 56, 64, 64, 78, 78, 84, 84, 88, 88, 100, 100, 103, 103, 116, 116, 116, 116, 121, 121, 125, 125, 134, 134, 136, 136, 140, 140, 147, 147, 152, 152, 163, 163, 178, 178, 181, 181, 186, 186, 190, 190, 196, 196, 197, 197, 206, 206, 206, 206, 227, 227, 229, 229, 233, 233, 238, 238, 247, 247, 249, 249, 255, 255, 267, 267, 281, 281, 283, 283, 292, 292, 300, 300, 325, 325, 326, 326, 336, 336, 344, 344, 349, 349, 360, 360, 371, 371, 373, 373, 382, 382, 387, 387, 406, 406, 422, 422, 433, 433, 436, 436, 470, 470, 480, 480, 495, 495, 516, 516, 593, 593, 595, 595, 617, 617, 618, 618, 639, 639, 646, 646, 686, 686, 689, 689, 708, 708, 722, 722, 749, 749, 759, 759, 773, 773, 789, 789, 898, 898, 899, 899]}, "dispersion_cm-1": {"(ζ, 0, 0)": {"ζ = 0": [-72, 0, 0, 0, 27, 29, 36, 39, 39, 39, 47, 48, 56, 60, 63, 81, 84, "…", 775, 781, 788, 798, 798, 939, 939], "ζ = 1/2*": [44, 49, 54, 60, 62, 62, 67, 73, 79, 90, 94, 97, 97, 102, 104, "…", 791, 832, 836, 941, 942], "ζ = 1": [-59, -59, 54, 56, 57, 59, 65, 77, 77, 78, 82, 92, 92, 94, 101, "…", 792, 796, 852, 852, 932, 932]}, "(0, ζ, 0)": {"ζ = 0": [-72, -72, 0, 0, 0, 27, 29, 39, 39, 39, 44, 47, 49, 56, 63, 63, 81, "…", 781, 788, 798, 798, 826, 939, 939], "ζ = 1/2*": [-30, -22, 45, 50, 53, 56, 57, 64, 72, 81, 85, 87, 89, 92, 99, "…", 792, 794, 891, 897, 897, 897], "ζ = 1": [-59, -59, 54, 56, 57, 59, 65, 77, 77, 78, 82, 92, 92, 94, 101, "…", 792, 796, 852, 852, 932, 932]}, "(0, 0, ζ)": {"ζ = 0": [-72, -72, 0, 0, 0, 27, 29, 39, 39, 40, 44, 47, 48, 56, 63, 63, 81, "…", 781, 788, 788, 798, 798, 939, 939], "ζ = 1/4*": [-72, -72, 10, 11, 16, 27, 29, 30, 34, 43, 45, 46, 53, 55, 62, "…", 780, 788, 788, 798, 798, 939, 939], "ζ = 1/2": [-72, -72, 21, 21, 21, 21, 29, 29, 31, 31, 48, 48, 57, 57, 60, 60, 83, 83, 95, 95, 98, 98, 99, 99, 126, 126, 132, 132, 140, 140, "…", 768, 768, 779, 779, 788, 788, 798, 798, 939, 939]}}, "density_of_states": {"bin_width_cm-1": 50, "percent_of_modes": [1, 9, 12, 10, 10, 10, 5, 8, 6, 5, 2, 1, 5, 4, 4, 4, 0, 1, 1], "percent_imaginary": 0.2}, "mean_frequency_cm-1": null, "zero_point_energy_meV_per_atom": null, "vibrational_entropy_J_per_K_mol_atoms": null, "isochoric_heat_capacity_J_per_K_mol_atoms": null}, "structure": {"cell": {"a": 7.616, "b": 8.015, "c": 21.968}, "sites": [["Y", "8d", 0.2476, 0, 0], ["Nb", "8e", 0.25, 0.0043, 0.25], ["Te", "8f", 0, 0.1781, 0.1307], ["Te", "8f", 0, 0.1922, 0.3936], ["O", "8e", 0.25, 0.2793, 0.25], ["O", "8f", 0, 0.0153, 0.5645], ["O", "8f", 0, 0.0289, 0.2703], ["O", "8f", 0, 0.0707, 0.0555], ["O", "16g", 0.1858, 0.0403, 0.1605], ["O", "16g", 0.1902, 0.2424, 0.9432]], "relaxed_in": "r²SCAN", "starting_structure": "a calculated one from the Materials Project"}, "ground_state": {"method": "r²SCAN", "program": "our DFT code", "energy_above_hull_meV_per_atom": 0, "magnetic_order": "none"}, "notes_on_the_results": {"notes": ["For the interpolation, each force constant, apart from the dipoles' part, which is summed by Ewald's method, is shared among its pair's periodic images, with weights that fall as the seventh power of their distance, and the shares are then adjusted to meet Born and Huang's conditions of rotational invariance and zero stress. That leaves the modes at the superlattice's own wavevectors as they were calculated.", "There are imaginary modes at 4 of the 6 wavevectors that were calculated. The lowest calculated mode is 72i cm⁻¹ at Γ. It has 66% of its kinetic energy on Nb and 30% on O, and moves the atoms mostly along a. So the crystal would distort at 0 K, unless zero-point motion prevents it. Heat can make such a structure stable, which harmonic phonons can't show.", "The optical frequencies at Γ are without the shift of the longitudinal modes, which takes none above the highest.", "The sums over the modes don't count as values, since they need every mode to be real. With every imaginary mode, which is 0.2% of all, taken as a real one of the same size, the sums over the zone give a mean frequency of 348 cm⁻¹, a zero-point energy of 64.7 meV per atom, and at 298 K an entropy of 21.6 and a heat capacity of 19.2 J/(K·mol of atoms).", "The dispersion's lines are in the reciprocal axes of the conventional cell, and run from Γ up to the wave that doubles the primitive cell. A point with * is interpolated, which is least sure for the lowest branches, and can make a real mode imaginary, or an imaginary one real. At ζ = 0 the longitudinal modes have their shift for that direction. Only the lowest and the highest modes are listed, and … stands for the rest."]}, "run_times": {"this_property": ["Our DFT code, r²SCAN single point, 181 runs: from 25 s (48 atoms, 64 k-points) to 2.6 min (96 atoms, 32 k-points) on 16 vCPUs (AMD EPYC), summing to 4.5 h.", "Our DFT code, r²SCAN DFPT permittivity and Born charges with their ground state (48 atoms, 16 k-points, further k-points of its own for the field's response): 42 s on 16 vCPUs (AMD EPYC).", "phonopy, phonon spectrum and thermal properties from given force constants (48 atoms): 14 s on 4 vCPUs (AMD EPYC).", "phonopy, phonon spectrum and thermal properties from given force constants (48 atoms): 3.5 min on 1 vCPU (Intel Xeon).", "phonopy, phonon density of states from given force constants (48 atoms): 30 s on 1 vCPU (Intel Xeon).", "phonopy, phonon dispersion from given force constants (48 atoms): 5 s on 1 vCPU (Intel Xeon).", "Together these used 72 vCPU-hours."]}}